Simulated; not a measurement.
{"property": "XPS core-level shifts at a defect", "host": "β-Ga₂O₃", "formula": "Ga2O3", "space_group": "C2/m", "defect": "Cl on a site of O next to S on a site of O", "symbol": "Cl_O–S_O(+1)", "charge": 1, "series": ["Core-level shifts of S in β-Ga₂O₃", "Core-level shifts of Cl in β-Ga₂O₃", "Core-level shifts of the host's atoms around a guest on a site of O next to S on a site of O in β-Ga₂O₃"], "method": "Every value is calculated by DFT, and not measured, in the plane-wave PAW program VASP 6.6.1. The cell has 170 sites, on a lattice from r²SCAN in our DFT code, with one mean-value k-point, a cutoff of 410 eV, a finer grid for the density than usual and the PAW files Cl_GW, Ga_d_GW, O and S_GW. The start is the lowest state of this charge in an earlier search of many sites, shapes and spins, in r²SCAN and HSE06. Its relaxation is in the meta-GGA r²SCAN, as a closed shell. That state's bonds, charges and core levels are used to choose at most three atoms, within 5.5 Å of the defect. On that structure, r²SCAN, the screened hybrid HSE06 and the GGA PBEsol give each one's binding energy as the difference of two total energies (ΔSCF), without and with a whole core hole. Its electron leaves the cell, the valence electrons relax, and the atoms and the other core electrons are held. The hole has no spin, and there is no spin–orbit coupling. Such an energy holds a constant of the PAW file, so only its shift is given, from a reference in the same supercell. Our own code aligns each cell with the perfect one by its far atoms' core levels, and takes out the potential of a charged defect's images, as Kumagai and Oba's point charges (Phys. Rev. B 89, 195205) in the crystal's calculated static permittivity. Bader charges are from critic2, with the smooth valence density summed in the whole density's basins, so they can differ from all-electron ones. The warm-ups start from neutral atoms' density, which in a charged cell draws a harmless warning from VASP's mixer (BRMIX).", "definitions": "A positive shift is to a higher binding energy. It's that between two peaks of one sample, with one Fermi level, in the limit of few defects. A defect that moves the Fermi level also moves all the peaks together, which isn't counted. A charged defect's own potential is counted, with no screening by free carriers or by a nearby defect of the other sign. The initial-state part is from the Kohn–Sham core level in the ground state, and the screening part is the rest, which is negative where the electrons screen the hole better than at the reference. The final state is the one that an SCF with a closed shell reached, and there are no satellites, widths or intensities. Few atoms lie beside a dilute defect, so a shift doesn't show that its peak could be seen. A small v is a vacancy.", "lab_check": "This method missed its lab check, whose mark was a mean miss of 25%. On 36 shifts of a host's atom with one or two known bonds changed, r²SCAN's mean miss was 0.63 eV, or 56% of the measured shifts' mean size (59% in HSE06 and 52% in PBEsol). Of the 34 that were measured at 0.3 eV or more, it gave 33 the right sign and 1 almost no shift, but it gave the smaller shift of Si–H in silicon the wrong sign. All are lines of O, C, Si, Ge or As, so no metal's line was checked, and none was measured at a lone defect in a bulk crystal. They are of the same bond at a surface, at an interface or in a film, where its strain, screening and charge differ. Our shift was too large in 13 of the 14 where our defect was charged (mostly O–H), and too small in 15 of the 22 where it was neutral. On 6 shifts between two forms of a guest, mostly in heavily doped or implanted samples, r²SCAN's mean miss was 2.55 eV (89%), with every sign right. Most of that miss is from two shifts in SiO₂ between forms of opposite charge, which it made about 2.5 times too large.", "known_error": "In our tests in r²SCAN, a cell about twice as large moved 35 shifts at 16 charged defects by a mean 0.02 eV (1.5% of their mean size) and at most 0.08, and 12 shifts at 6 neutral ones by a mean 0.04 eV (6%) and at most 0.15, at a deep defect in silicon. A cutoff of 600 eV with harder PAW files for the light elements moved 20 shifts by a mean 0.01 eV (0.7%). Like atoms' core levels in the perfect cells differ by up to 0.04 eV, and mostly by under 0.01, so a shift of under 0.1 eV means little. Searching 61 defects again, with three times the random moves, found a lower state at 7 of their 183 stable charges (4%).", "notes": ["In our tests on a few gas molecules, the frozen core of this PAW file for S made S 2p shifts about 6% larger than all-electron ΔSCF's in PySCF."], "lines": [{"line": "S 2p", "atom": "S1", "which": "the defect's own S", "neighbours_in_r²SCAN": "3 Ga at 2.18 to 2.29 Å and 2 O at 2.81 Å", "Bader_charge_in_r²SCAN_e": -0.95, "against": "the line of S_O(0) in the same crystal", "shift_eV": {"r²SCAN": 0.37, "HSE06": 0.38, "PBEsol": 0.37}, "agreement_between_methods": "The three methods agree on the sign. They span 0.01 eV, or 3% of their mean size.", "parts_in_r²SCAN_eV": {"initial_state": 0.4, "screening": -0.03}, "alignment_and_images_included_in_r²SCAN_eV": 0.37, "reference_sites_in_r²SCAN": [{"neighbours": "3 Ga at 2.18 to 2.28 Å", "Bader_charge_e": -0.97}]}, {"line": "Cl 2p", "atom": "Cl2", "which": "the defect's own Cl", "neighbours_in_r²SCAN": "3 Ga at 2.26 to 2.47 Å and 3 O at 2.82 to 2.91 Å", "Bader_charge_in_r²SCAN_e": -0.64, "against": "the line of Cl_O(+1) in the same crystal", "shift_eV": {"r²SCAN": -0.09, "HSE06": -0.08, "PBEsol": -0.08}, "agreement_between_methods": "The three methods agree that it's within 0.1 eV of zero. They span 0.01 eV.", "parts_in_r²SCAN_eV": {"initial_state": -0.05, "screening": -0.04}, "alignment_and_images_included_in_r²SCAN_eV": 0.08, "reference_sites_in_r²SCAN": [{"neighbours": "3 Ga at 2.27 to 2.39 Å and 5 O at 2.84 to 2.88 Å", "Bader_charge_e": -0.63}]}, {"line": "Ga 2p", "atom": "Ga6", "which": "the Ga whose bonds the defect changes most, or one of several such, which is on or near a site of its own, 2.3 Å from the nearest part of the defect", "neighbours_in_r²SCAN": "4 O at 1.90 to 2.07 Å, 1 S at 2.29 Å and 1 Cl at 2.47 Å", "Bader_charge_in_r²SCAN_e": 1.86, "against": "the line of Ga on the same kind of site in the perfect crystal", "shift_eV": {"r²SCAN": 0.7, "HSE06": 0.71, "PBEsol": 0.66}, "shift_from_the_mean_line_of_all_its_sites_eV": {"r²SCAN": 0.66, "HSE06": 0.66, "PBEsol": 0.6}, "agreement_between_methods": "The three methods agree on the sign. They span 0.05 eV, or 7% of their mean size.", "parts_in_r²SCAN_eV": {"initial_state": 0.99, "screening": -0.29}, "alignment_and_images_included_in_r²SCAN_eV": 0.44, "reference_sites_in_r²SCAN": [{"share": 0.5, "neighbours": "4 O at 1.84 to 1.87 Å", "Bader_charge_e": 1.91, "shift_from_the_mean_eV": 0.04}, {"is_this_atom's": true, "share": 0.5, "neighbours": "6 O at 1.94 to 2.08 Å", "Bader_charge_e": 2.0, "shift_from_the_mean_eV": -0.04}]}], "structure_in_r²SCAN": {"shape": "One S lies 0.40 Å from a 3-fold site of O, with 3 Ga at 2.18 to 2.29 Å and 2 O at 2.81 Å. One Cl lies 0.37 Å from a 3-fold site of O, with 3 Ga at 2.26 to 2.47 Å and 3 O at 2.82 to 2.91 Å. Those two atoms are 3.12 Å apart. The site of O that holds S is of kind 3 of 3, which has 3 Ga at 1.84 to 1.94 Å in the perfect crystal. The site of O that holds Cl is of kind 3 of 3, which has 3 Ga at 1.84 to 1.94 Å in the perfect crystal.", "largest_force_eV_per_Å": 0.02, "triplet_above_the_closed_shell_at_this_structure_and_k_point_eV": 3.49, "nearest_and_most_shifted_atoms": {"columns": "atom, x, y and z (Å from the defect's middle), Bader charge (e), and initial-state shift (eV; Cl 2p, Ga 2p, O 1s and S 2p) from its own site in the perfect crystal, or for one of the defect's own atoms from its reference", "rows": ["S1 0.047 1.556 0.064 -0.95 +0.40", "Cl2 -0.047 -1.556 -0.063 -0.64 -0.05", "Ga3 -0.896 1.569 -1.900 +1.78 +0.69", "Ga4 -0.991 -1.514 -2.115 +1.86 +1.12", "Ga5 -0.726 3.233 1.382 +1.89 +0.51", "Ga6 -0.807 0.096 1.610 +1.86 +0.99", "Ga7 -0.757 -3.187 1.480 +1.96 +0.79", "O8 1.218 3.140 2.066 -1.30 +0.13", "O9 1.201 -0.010 2.098 -1.30 +0.28", "O10 2.125 -3.019 -1.105 -1.29 +0.16", "O11 1.174 -3.048 2.024 -1.30 +0.34", "O12 2.137 3.089 -1.124 -1.29 +0.12", "O13 2.175 0.012 -1.137 -1.29 +0.13", "O14 -0.882 1.595 2.818 -1.31 +0.52", "O15 -0.895 -1.517 2.718 -1.30 +0.77", "Ga16 2.486 0.050 0.689 +1.91 +0.37", "O17 -1.866 -3.073 -1.940 -1.28 +0.55", "O18 -1.895 0.041 -2.023 -1.27 +0.71", "O19 -2.594 0.029 0.955 -1.29 +0.61"]}, "references": {"Cl_O(+1)": "One Cl lies 0.37 Å from a 3-fold site of O, with 3 Ga at 2.27 to 2.39 Å and 5 O at 2.84 to 2.88 Å. The site of O that holds Cl is of kind 3 of 3, which has 3 Ga at 1.84 to 1.94 Å in the perfect crystal.", "S_O(0)": "One S lies 0.43 Å from a 3-fold site of O, with 3 Ga at 2.18 to 2.28 Å. The site of O that holds S is of kind 3 of 3, which has 3 Ga at 1.84 to 1.94 Å in the perfect crystal."}, "primitive_cell_Å": ["0.0000 3.0398 0.0000", "-1.3888 0.0000 5.6410", "6.1283 -1.5199 0.0022"], "supercell_matrix": [[-2, -2, -1], [-4, 1, 0], [1, -1, -2]], "nearest_image_Å": 12.6}, "run_times": ["r²SCAN relaxation in VASP, with core levels and a triplet's single point, 3 runs (170 atoms): 1,319 to 1,781 s each on 16 vCPUs (AMD EPYC, Intel Xeon).", "r²SCAN relaxation of the perfect cell in VASP, with core levels (170 atoms): 1,010 s on 16 vCPUs (AMD EPYC).", "r²SCAN single point in VASP, and its Bader charges in critic2, 4 runs (170 atoms): 604 to 644 s each on 16 vCPUs (AMD EPYC).", "r²SCAN single points without a core hole and with each, in VASP, from a semilocal warm-up, 5 runs (170 atoms): 544 to 2,284 s each on 16 vCPUs (AMD EPYC, Intel Xeon).", "HSE06 single point without a core hole, in VASP, from a semilocal warm-up, 4 runs (170 atoms): 2,408 to 3,695 s each on 16 vCPUs (AMD EPYC, Intel Xeon).", "HSE06 single point with a core hole, in VASP, from a semilocal warm-up, 10 runs (170 atoms): 2,048 to 4,201 s each on 16 vCPUs (AMD EPYC, Intel Xeon).", "PBEsol single points without a core hole and with each, in VASP, from a semilocal warm-up, 5 runs (170 atoms): 425 to 1,613 s each on 16 vCPUs (AMD EPYC).", "PBEsol single point without a core hole, in VASP, from a semilocal warm-up (170 atoms): 371 s on 16 vCPUs (AMD EPYC)."]}